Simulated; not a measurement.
{"formula": "NbW5", "space_group": "Cmmm", "property": "surface energy and work function", "of": {"face": "(0 1 0)", "termination": "half a plane of NbW, with 2 W at 1.61 Å beneath it as cut"}, "method": {"name": "r²SCAN on a slab", "program": "dft", "known_error": "In our r²SCAN tests, work functions were 0.2 eV too low on average and up to 0.7 (37 faces of 16 crystals), and five elements' mean surface energies within 21% of measurement; compounds' are untested."}, "notes": ["The surface stress is rough: in our test on one face of a metal, it went from 0.8 to 1.9 N/m with the mesh and the thickness.", "The cut leaves half of one plane on each side, and a face that ends in a whole plane can have very different values.", "The cut breaks 34.5 Nb–W (2.77 to 3.19 Å) and 34.5 W–W (2.77 to 3.22 Å) bonds per nm², for the two new faces together.", "The slab is bare and stoichiometric. A learned potential (PET-OMat) chose its cut and starting positions, from which r²SCAN relaxed it. A reconstruction may have been missed, and no other thickness was tried.", "The values leave out spin–orbit coupling."], "structure": {"cell": {"a": 4.507, "b": 9.567, "c": 4.507}, "sites": [["Nb", "2a", 0, 0, 0], ["W", "2c", 0.5, 0, 0.5], ["W", "4i", 0, 0.3316, 0], ["W", "4j", 0, 0.1678, 0.5]], "relaxed_in": "r²SCAN", "starting_structure": "a calculated one from the Alexandria database", "slab": {"atoms": 36, "thickness_A": 14.3, "surface_cell": {"a": 4.51, "b": 9.01, "gamma": 90.0}}}, "values": {"surface_energy_J_per_m2": 4.06, "work_function_eV": 3.53, "tensile_surface_stress_averaged_over_directions_N_per_m": 2.5, "outer_atoms_move_out_from_slab_middle_A": {"Nb": -0.1, "W": -0.24}}, "ground_state": {"method": "r²SCAN", "program": "dft", "energy_above_hull_meV_per_atom": 0, "magnetic_order": "none"}, "notes_on_the_results": {"notes": ["Another cut of this face gives 4.11 J/m², as the mean of its two sides.", "Another cut of this face gives 4.06 J/m², as the mean of its two sides."]}, "run_times": {"this_property": ["The learned potential PET-OMat, first guess at the structure, which DFT may not use (6 atoms): 8 s on 4 vCPUs (Intel Xeon).", "The learned potential PET-OMat, screening and relaxations of candidate slabs, 4 runs (at most 112 atoms): from 27 s (1 face) to 1.9 min (14 faces) on 16 vCPUs, summing to 3.6 min.", "r²SCAN relaxation in a fixed cell, 6 runs (cell with vacuum): from 41 s (18 atoms, 64 k-points, 6 steps) to 2.8 min (36 atoms, 32 k-points, 8 steps) on 16 vCPUs (Intel Xeon), summing to 9.5 min.", "r²SCAN single point, 11 runs: from 11 s (6 atoms, 2,112 k-points) to 3.2 min (36 atoms, 72 k-points, cell with vacuum) on 16 vCPUs (Intel Xeon), summing to 14 min.", "r²SCAN single point (6 atoms, 2,016 k-points): 62 s on 4 vCPUs (Intel Xeon).", "Together these used 7.2 vCPU-hours.", "These runs were for 6 cuts of its faces together."]}}